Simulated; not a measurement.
{"formula": "MgGaAlO4", "space_group": "P4_122", "property": "Pockels effect", "method": {"name": "r²SCAN perturbation theory for χ⁽²⁾, the Raman tensors, the Born charges and the vibrations at Γ, in a clamped cell at 0 K and at low optical frequency", "program": "The DFT code, with our own scripts for combining those by Veithen, Gonze and Ghosez's formula", "known_error": "In our tests on ten bulk crystals with gaps over 1.5 eV in r²SCAN, a main entry was typically 16% from the measured one and 0.6 to 1.3 times it, but three or four times off against films of AlN and GaN, and other entries were rougher."}, "notes": ["r is in Voigt's notation, with x, y and z along a, b and c. Symmetry gives the entries that aren't listed, and all change sign in the inverted crystal.", "Each largest value is over all polarisations of the light and directions of the field. The field's sense, which isn't given, is the one that makes r positive, and its parts' signs follow that.", "A field E changes the refractive index n by −n³rE/2.", "The remaining notes are on the crystal's structure and ground state.", "The gap in r²SCAN is typically 20 to 30% too narrow, by our tests."], "caution": "The crystal's structure or ground state is in some doubt; see the notes after the results.", "values": {"largest_r_pm_per_V": 0.03, "largest_n3r_pm_per_V": 0.16, "largest_n3r_over_the_permittivity_along_the_field_pm_per_V": 0.02, "of_the_largest_r": {"light_polarised": "at θ = 45° from z, at any φ", "field": "at θ = 90° from z and at the light's φ plus 90°", "electrons_part_pm_per_V": 0.0, "ions_part_pm_per_V": 0.03, "clamped_permittivity_along_the_field": 8.79, "vibrations_that_give_most": [{"frequency_cm-1": 654, "part_pm_per_V": -0.06, "kinetic_energy": "74% on O and 25% on Al"}, {"frequency_cm-1": 394, "part_pm_per_V": 0.05, "kinetic_energy": "61% on O, 18% on Ga and 17% on Mg"}, {"frequency_cm-1": 643, "part_pm_per_V": 0.05, "kinetic_energy": "73% on O and 26% on Al"}]}, "r_pm_per_V": {"r41": 0.03}, "electrons_parts_pm_per_V": {"r41": 0.0}, "ions_parts_pm_per_V": {"r41": 0.03}, "refractive_indices_for_light_polarised": {"across c": 1.8, "along c": 1.8}}, "structure": {"cell": {"a": 5.774, "c": 8.158}, "sites": [["Mg", "4a", 0, 0.2442, 0], ["Ga", "4b", 0.5, 0.2418, 0], ["Al", "4c", 0.2535, 0.2535, 0.375], ["O", "8d", 0.0036, 0.2579, 0.7477], ["O", "8d", 0.2579, 0.4927, 0.9932]], "relaxed_in": "r²SCAN", "starting_structure": "a calculated one from the Open Quantum Materials Database"}, "ground_state": {"method": "r²SCAN", "program": "dft", "energy_above_hull_meV_per_atom": 55, "magnetic_order": "none"}, "notes_on_the_results": {"notes": ["The electrons' response keeps r²SCAN's own gap, which is about 4.9 eV on its k-mesh, though a mesh can miss the band edges. The cell is clamped, as above its acoustic resonances, so the part that a piezoelectric strain adds is left out.", "The product n³r is largest for about the same light and field as r.", "The ratio of n³r to the clamped permittivity along the field is largest for about the same light and field as r.", "The remaining notes are on the crystal's structure and ground state.", "The crystal lies 55 meV per atom above another structure of this formula, one from OQMD in space group P4_122 too but with its atoms arranged differently."]}, "run_times": {"this_property": ["r²SCAN DFPT Raman tensors and χ⁽²⁾ with their ground state (28 atoms, 18 k-points, 48-point k-mesh for the density and further k-points of its own for the field's response): 70 s on 16 vCPUs (Intel Xeon).", "r²SCAN DFPT Γ-point phonons, permittivity and Born charges with their ground state (28 atoms, 36 k-points, further k-points of its own for the field's response): 87 s on 16 vCPUs (Intel Xeon).", "Together these used 42 vCPU-minutes."]}}